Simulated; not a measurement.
{"formula": "Ca3InO", "space_group": "P6_3/mmc", "property": "magnetic moments under pressure", "method": {"name": "r²SCAN, from cells of slightly less and more volume with the shape and atoms relaxed, at 0 K", "program": "dft", "known_error": "In our tests of r²SCAN on three strongly magnetic metals, the net moment's fall with pressure was within 12% of the measured one in two of them, but three times too small in YFe₂, and in 29 crystals whose d ln m/d ln V was 1 or more, another meta-GGA found no magnetic order in half, and typically differed by a factor of two in the rest."}, "notes": ["The remaining notes are on the crystal's structure and ground state.", "r²SCAN can give a metal moments that are too large, or that the real one lacks, and can choose the wrong order."], "structure": {"cell": {"a": 6.906, "c": 5.792}, "sites": [["Ca", "6h", 0.8422, 0.6844, 0.25], ["In", "2c", "1/3", "2/3", 0.25], ["O", "2a", 0, 0, 0]], "relaxed_in": "r²SCAN", "starting_structure": "a calculated one from the Alexandria database"}, "values": {"log_moment_slope_with_log_volume": 0.38, "hydrostatic_bulk_modulus_GPa": 43.5}, "ground_state": {"method": "r²SCAN", "program": "dft", "energy_above_hull_meV_per_atom": 22, "magnetic_order": "ferromagnetic"}, "notes_on_the_results": {"notes": ["With 2% less and more volume (steps of 0.02 in ln V), and the shape and atoms relaxed, in the same magnetic order, the pressure changes by +0.91 and −0.83 GPa, which is a bulk modulus of 43.5 GPa. Each 1% of volume changes a by 0.34% and c by 0.31%.", "The integral of the spin density's size, which is 0.18 μB per atom, changes by −0.74% when squeezed and by +0.79% when stretched, so d ln m/d ln V is 0.38. The net moment changes by −0.004 and +0.004 μB per formula unit.", "The remaining notes are on the crystal's structure and ground state.", "The crystal lies 22 meV per atom above another structure of this formula, one from Alexandria in space group Pm-3m."]}, "run_times": {"this_property": ["r²SCAN relaxation in a fixed cell, 5 runs (10 atoms, 441 k-points, spin-polarised): from 11 s (1 step) to 25 s (3 steps) on 16 vCPUs (AMD EPYC), summing to 82 s."]}}